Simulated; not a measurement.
{"formula": "Co3NbO8", "space_group": "P1", "property": "band gap", "method": {"name": "HSE06, without phonons or spin–orbit coupling", "program": "dft", "known_error": "In our tests on 44 magnetic insulators of 3d metals, HSE06 missed the measured gap, mostly an edge of absorption, by 0.7 eV on average, and was usually too wide."}, "notes": ["The least direct gap is taken within one spin.", "Coordinates of k are in the reciprocal axes of the conventional cell.", "The remaining notes are on the crystal's structure and ground state.", "r²SCAN+U can choose the wrong magnetic order, or give one to a crystal that really has none."], "structure": {"cell": {"a": 5.637, "b": 5.635, "c": 9.093, "alpha": 90.38, "beta": 89.98, "gamma": 120.25}, "sites": [["Co", "1a", 0, 0, 0], ["Co", "1a", -0.0007, 0.5043, 0.9988], ["Co", "1a", 0.1626, 0.3364, 0.4979], ["Co", "1a", 0.4941, 0.0007, 0.9998], ["Co", "1a", 0.6573, 0.8304, 0.5005], ["Co", "1a", 0.6573, 0.3355, 0.5002], ["Nb", "1a", 0.1593, 0.8422, 0.7169], ["Nb", "1a", 0.4997, 0.5103, 0.2168], ["O", "1a", 0.1619, 0.3338, 0.1143], ["O", "1a", 0.1612, 0.8297, 0.1038], ["O", "1a", 0.3173, 0.6877, 0.8854], ["O", "1a", 0.3197, 0.1327, 0.8848], ["O", "1a", 0.3401, 0.6439, 0.3811], ["O", "1a", 0.3456, 0.1996, 0.3853], ["O", "1a", 0.5005, 1.0084, 0.6128], ["O", "1a", 0.4859, 0.4981, 0.6038], ["O", "1a", 0.6652, 0.845, 0.1133], ["O", "1a", 0.6635, 0.327, 0.1129], ["O", "1a", 0.7916, 0.6429, 0.3854], ["O", "1a", 0.8314, 0.1685, 0.4009], ["O", "1a", 0.8346, 0.1729, 0.9006], ["O", "1a", 0.8659, 0.6791, 0.8817], ["O", "1a", 0.9887, 0.4963, 0.6118], ["O", "1a", 0.9916, 1.0068, 0.6158]], "relaxed_in": "r²SCAN+U (U = 2.3 eV on Co)", "starting_structure": "a calculated one from the Materials Project"}, "values": {"band_gap_eV": 2.26, "gap_type": "between opposite spins", "valence_top_at": "zone-boundary point k = (0.5, −0.5, 0)", "conduction_bottom_at": "zone-boundary point k = (0, 0.5, −0.5)", "least_direct_gap_eV": 2.29, "least_direct_gap_at": "zone-boundary point k = (0, 0.5, 0)", "sizes_of_the_largest_moments_within_atomic_spheres_μB": {"Co": 1.06}}, "ground_state": {"method": "r²SCAN+U", "program": "dft", "energy_above_hull_meV_per_atom": 164, "band_gap_eV": 1.31, "magnetic_order": "ferrimagnetic"}, "notes_on_the_results": {"notes": ["The valence top is in the spin of the negative moments, and the conduction bottom in the other.", "The remaining notes are on the crystal's structure and ground state.", "The crystal's structure is within 0.1 Å of space group Cc.", "Its opposed Co moments are equal, as in an antiferromagnet, and it counts as ferrimagnetic only because no symmetry relates their sites."]}, "run_times": {"this_property": ["HSE06 single point with band energies (24 atoms, 32 k-points, bands at 6 k-points, spin-polarised): 3.4 min on 16 vCPUs (Intel Xeon)."]}}